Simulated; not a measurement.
{"material": "amorphous SiO₂/largely crystalline HfO₂ with an oxide layer of 75% Al and 25% Ho", "family": "dipole layers between amorphous silica and largely crystalline hafnia", "design": {"dopant": "Al", "codopant": "Ho", "share": 25}, "added_cations_1e14_per_cm2": {"Al": 5.44, "Ho": 1.81}, "method": "Learned potentials made this structure. NEP89 quenched the two films, and PET-MAD relaxed them, and then, with every mass set to 25 u, melted the middle of the stack at 5000 K, held it at 3200 K for 4.5 ps, cooled it to 1400 K in 9 ps and then to 100 K, and relaxed it. r²SCAN in our DFT code at 500 eV (PAW, Γ point, dipole correction) then relaxed it for up to 12 steps, towards 0.12 eV/Å. Atoms tagged 0 stayed where the potentials put them, and those tagged 2 moved as one body. The undoped stacks' and crystalline oxides' values were calculated beforehand in our DFT code, with the same PAW files. A threshold shift is the vacuum step of a blank, which is the same stack with a layer of HfO₂, less this stack's. The learned potential is poor for open 4f shells, so it melted Y in place of Ho, and only the DFT relaxation tells the two apart. There Ho is trivalent, with its 4f electrons held in the core, so their levels are left out of the gap.", "check_against_measurements": "This method missed its check: for six elements, differences between mean shifts were 0.32 V off, where 0.25 was allowed and predicting no change gives 0.44. That supports a large change's direction, and not its size. The other quantities are unchecked. Measured with Al alone, in other stacks: +40 mV for each 10¹⁴/cm² (Suarez-Segovia et al., IEEE Electron Device Letters), and +0.12 V for 0.56 nm of its oxide (Zheng et al., IEEE Transactions on Electron Devices, 2022). No measured shift was compared for Ho.", "limits": "There is no silicon channel, gate metal or fixed charge, and the layer was put at the interface by hand. The potentials have no explicit long-range electrostatics. PET-MAD's energies favour large dipoles more than r²SCAN's do, so it probably exaggerates differences between layers. The slab's free faces can set its gap. The melt's height is fixed by an assumed volume for each oxide, which the added thickness mostly repeats.", "note": "This is one small glass. Its step scatters from glass to glass by 0.6 to 1.2 V, depending on the layer, so only the mean of many is a prediction. A state's shares are as our DFT code divides it among the atoms, and another division would give other shares.", "caution": "Some of these results are doubtful; see the notes after them.", "zero_of_the_shifts": "The blank only adds HfO₂ to HfO₂, which should shift nothing, yet its vacuum step lies 0.26 ± 0.05 V from that of the stack with no layer, for an unknown cause. So the zero of these shifts is unsure by about that much, and those from the blank were mostly more negative than the measured ones.", "threshold_shift_of_all_cells_V": {"mean": 0.084, "standard_error": 0.072, "cells": 127, "mean_from_the_stack_with_no_layer": 0.348}, "r2SCAN": {"vacuum_step_hafnia_less_silica_eV": -0.768, "slab_gap_eV": 4.098, "highest_filled_state_shares": {"O": 0.95, "Si": 0.0, "Hf": 0.05, "Al": 0.0, "Ho": 0.0}, "lowest_empty_state_shares": {"O": 0.4, "Si": 0.0, "Hf": 0.6, "Al": 0.0, "Ho": 0.0}, "threshold_shift_V": 0.02, "largest_force_left_eV_per_angstrom": 0.093, "dopants": {"Al": {"effective_coordination_number": 4.31, "oxygen_bond_angstrom": 1.804, "share_of_its_oxygens_on_Si": 0.3, "share_of_its_oxygens_on_Hf": 0.78}, "Ho": {"effective_coordination_number": 4.05, "oxygen_bond_angstrom": 2.183, "share_of_its_oxygens_on_Si": 0.5, "share_of_its_oxygens_on_Hf": 0.5}}, "Si_O_Si_bridges": 42, "oxygens_on_one_Si": 12, "O_O_bonds": 0}, "structure_from_the_learned_potentials": {"cell_angstrom": [10.5, 10.5, 29.0], "elements": "O Si Si O Si Si O O O O O O O O Si Si O Si O O Si O Si O O O O O O O O O Si Si Si Si O Si O O O O O O O O O Si Si Si O O Si O Si Si Si O O Si O Si O O O O O O O O Si O O O O Hf O Hf Hf O O Hf O O Hf O O O O O O O O O Hf O O O O Hf Hf O Hf Hf Hf O O Hf O Hf O O Hf Hf Hf O Hf O Hf Hf O Hf O O O O O O O O O O O O Hf O O Hf O O Hf Hf O O Al O Ho O Al O Al O Al O O Al Al O Ho O O O O O", "tags": "00111101010010011110101010000111100000111001111110000100010111100000100121211221211121122222111212121221122221222221121211111112212111122221121211111111111111111111", "positions_angstrom": [[3.792, 8.636, 7.872], [7.759, 6.128, 6.139], [8.509, 0.997, 8.972], [4.384, 9.505, 12.318], [10.338, 8.779, 9.031], [1.619, 7.857, 11.493], [2.529, 9.743, 5.943], [4.197, 4.955, 10.046], [0.84, 8.974, 7.746], [9.498, 7.43, 9.006], [9.82, 1.981, 8.274], [0.315, 0.647, 6.254], [0.756, 8.586, 10.33], [5.934, 2.507, 5.848], [5.158, 8.145, 8.613], [2.935, 10.279, 12.161], [8.478, 3.244, 11.887], [3.12, 1.298, 9.276], [2.896, 0.379, 10.638], [5.305, 6.587, 8.231], [9.282, 3.276, 13.321], [7.894, 6.068, 7.75], [6.236, 5.781, 13.079], [7.062, 10.428, 5.803], [6.926, 3.408, 9.623], [6.581, 5.103, 5.691], [7.075, 1.338, 8.001], [5.059, 8.904, 5.565], [7.426, 7.683, 5.73], [5.411, 8.374, 10.186], [3.158, 7.569, 11.005], [4.971, 2.488, 10.86], [7.711, 4.189, 10.812], [0.003, 4.905, 6.278], [1.467, 10.311, 7.028], [2.9, 5.617, 6.072], [6.392, 8.9, 7.871], [5.436, 4.038, 6.156], [5.393, 4.752, 14.038], [5.298, 7.032, 12.57], [7.377, 1.068, 10.223], [0.161, 3.307, 6.124], [8.515, 2.015, 5.952], [6.756, 5.126, 11.711], [1.105, 6.476, 12.097], [0.214, 4.008, 13.274], [2.71, 2.814, 9.659], [8.647, 0.71, 16.87], [5.995, 1.993, 9.589], [7.073, 1.446, 6.382], [10.377, 5.223, 7.877], [4.625, 1.343, 8.58], [3.629, 8.592, 6.236], [8.836, 5.095, 10.083], [6.535, 8.962, 6.232], [9.963, 1.967, 6.654], [4.356, 5.309, 8.496], [2.842, 3.939, 12.01], [9.2, 5.596, 5.557], [3.684, 3.558, 10.733], [1.781, 9.16, 12.492], [4.595, 8.072, 11.554], [9.27, 10.063, 9.082], [1.372, 5.433, 5.604], [4.016, 4.548, 5.485], [2.956, 5.472, 7.697], [5.168, 4.098, 7.771], [2.117, 0.875, 8.101], [5.455, 1.55, 14.376], [3.246, 7.139, 5.664], [9.157, 5.873, 8.73], [9.575, 7.682, 18.407], [4.245, 7.586, 23.515], [5.679, 8.416, 17.894], [0.748, 10.4, 23.47], [6.076, 10.434, 19.146], [4.206, 0.654, 18.529], [0.747, 3.78, 21.98], [4.248, 9.032, 21.993], [2.916, 1.535, 15.909], [5.999, 5.195, 21.499], [2.58, 5.195, 19.388], [7.296, 8.892, 19.818], [7.663, 1.528, 15.827], [4.246, 3.78, 21.982], [9.231, 1.734, 17.995], [7.966, 4.126, 19.833], [5.999, 10.445, 21.509], [0.746, 5.146, 23.455], [7.745, 10.4, 23.47], [7.749, 5.147, 23.455], [2.497, 5.194, 21.499], [4.367, 9.093, 19.958], [2.22, 8.824, 17.895], [2.548, 10.305, 19.366], [7.744, 2.342, 23.511], [8.241, 3.892, 14.483], [7.744, 7.587, 23.514], [4.314, 3.992, 16.162], [5.996, 6.442, 23.085], [6.14, 3.148, 15.544], [4.245, 2.34, 23.513], [0.747, 9.034, 21.996], [8.501, 5.479, 15.902], [6.381, 3.432, 18.813], [2.498, 2.665, 21.698], [9.497, 7.919, 21.704], [7.747, 9.033, 21.994], [9.496, 10.446, 21.514], [5.733, 7.32, 19.639], [5.996, 7.919, 21.702], [2.496, 10.446, 21.511], [9.496, 6.441, 23.085], [9.495, 1.198, 23.094], [2.496, 6.442, 23.085], [9.904, 0.132, 16.017], [9.353, 5.69, 19.394], [0.747, 2.342, 23.51], [0.268, 2.905, 18.154], [5.996, 1.195, 23.092], [0.57, 3.086, 16.081], [3.56, 2.449, 17.539], [4.072, 6.44, 19.046], [2.158, 4.082, 17.753], [7.082, 4.332, 16.967], [7.433, 6.511, 19.002], [1.785, 1.535, 18.57], [9.496, 2.667, 21.7], [4.251, 10.398, 23.467], [7.74, 10.04, 17.622], [4.248, 5.146, 23.456], [1.037, 6.446, 19.256], [0.636, 3.974, 19.863], [2.502, 5.139, 14.32], [3.912, 8.132, 16.822], [9.498, 5.194, 21.498], [5.995, 2.666, 21.699], [7.746, 3.781, 21.981], [2.497, 7.92, 21.703], [9.714, 4.786, 17.649], [1.344, 5.038, 15.951], [2.497, 1.197, 23.093], [0.853, 9.286, 19.926], [0.747, 7.586, 23.514], [6.684, 7.737, 15.092], [7.37, 6.392, 14.098], [7.431, 0.616, 13.855], [3.995, 9.571, 15.556], [3.973, 0.645, 14.791], [2.825, 6.399, 16.441], [7.915, 8.227, 18.041], [10.309, 6.049, 15.411], [4.094, 5.492, 15.203], [6.981, 9.241, 14.36], [7.775, 7.325, 16.44], [0.752, 8.084, 18.681], [1.632, 4.933, 12.762], [9.517, 1.685, 13.612], [0.823, 1.289, 14.891], [2.788, 0.789, 13.42], [5.583, 2.256, 17.27], [5.084, 7.002, 15.491], [6.84, 1.66, 19.441], [4.358, 3.689, 19.469]]}, "structure_after_r2SCAN": {"cell_angstrom": [10.5, 10.5, 29.0], "elements": "O Si Si O Si Si O O O O O O O O Si Si O Si O O Si O Si O O O O O O O O O Si Si Si Si O Si O O O O O O O O O Si Si Si O O Si O Si Si Si O O Si O Si O O O O O O O O Si O O O O Hf O Hf Hf O O Hf O O Hf O O O O O O O O O Hf O O O O Hf Hf O Hf Hf Hf O O Hf O Hf O O Hf Hf Hf O Hf O Hf Hf O Hf O O O O O O O O O O O O Hf O O Hf O O Hf Hf O O Al O Ho O Al O Al O Al O O Al Al O Ho O O O O O", "tags": "00111101010010011110101010000111100000111001111110000100010111100000100121211221211121122222111212121221122221222221121211111112212111122221121211111111111111111111", "positions_angstrom": [[3.792, 8.636, 7.872], [7.759, 6.128, 6.139], [8.497, 1.013, 8.962], [4.38, 9.692, 12.248], [10.304, 8.814, 9.012], [1.606, 8.042, 11.429], [2.529, 9.743, 5.943], [4.211, 4.988, 10.05], [0.84, 8.974, 7.746], [9.536, 7.42, 9.024], [9.82, 1.981, 8.274], [0.315, 0.647, 6.254], [0.658, 8.795, 10.358], [5.934, 2.507, 5.848], [5.158, 8.145, 8.613], [2.917, 10.428, 12.154], [8.307, 3.301, 11.862], [3.11, 1.342, 9.26], [2.833, 0.474, 10.62], [5.305, 6.587, 8.231], [9.295, 3.524, 13.179], [7.894, 6.068, 7.75], [6.23, 6.042, 12.894], [7.062, 10.428, 5.803], [6.879, 3.448, 9.562], [6.581, 5.103, 5.691], [7.075, 1.338, 8.001], [5.059, 8.904, 5.565], [7.426, 7.683, 5.73], [5.449, 8.496, 10.145], [3.121, 7.836, 10.834], [4.978, 2.511, 10.851], [7.634, 4.262, 10.742], [0.003, 4.905, 6.278], [1.467, 10.311, 7.028], [2.9, 5.617, 6.072], [6.392, 8.9, 7.871], [5.436, 4.038, 6.156], [5.433, 5.058, 13.909], [5.172, 7.184, 12.432], [7.379, 1.121, 10.229], [0.161, 3.307, 6.124], [8.515, 2.015, 5.952], [6.73, 5.325, 11.546], [1.157, 6.607, 11.926], [0.242, 4.182, 12.996], [2.737, 2.875, 9.619], [8.756, 1.315, 16.581], [5.979, 2.017, 9.57], [7.073, 1.446, 6.382], [10.377, 5.223, 7.877], [4.625, 1.343, 8.58], [3.629, 8.592, 6.236], [8.854, 5.065, 10.059], [6.535, 8.962, 6.232], [9.963, 1.967, 6.654], [4.356, 5.309, 8.496], [2.872, 3.981, 12.011], [9.2, 5.596, 5.557], [3.697, 3.589, 10.728], [1.804, 9.279, 12.498], [4.545, 8.283, 11.457], [9.205, 10.062, 9.009], [1.372, 5.433, 5.604], [4.016, 4.548, 5.485], [2.956, 5.472, 7.697], [5.168, 4.098, 7.771], [2.117, 0.875, 8.101], [5.504, 1.996, 14.127], [3.246, 7.139, 5.664], [9.157, 5.873, 8.73], [9.617, 8.366, 18.028], [4.296, 8.389, 23.16], [5.854, 9.003, 17.556], [0.798, 11.203, 23.115], [6.174, 11.197, 18.794], [4.252, 1.532, 18.567], [0.798, 4.583, 21.625], [4.298, 9.835, 21.638], [3.044, 2.08, 15.714], [6.05, 5.998, 21.144], [2.675, 5.932, 19.017], [7.33, 9.617, 19.501], [7.748, 1.969, 15.454], [4.297, 4.582, 21.628], [9.181, 2.472, 17.644], [8.045, 4.851, 19.476], [6.05, 11.248, 21.154], [0.797, 5.948, 23.1], [7.795, 11.202, 23.115], [7.8, 5.949, 23.1], [2.548, 5.997, 21.144], [4.432, 9.777, 19.582], [2.3, 9.462, 17.579], [2.609, 10.944, 19.036], [7.795, 3.145, 23.156], [8.313, 4.316, 14.253], [7.795, 8.389, 23.159], [4.48, 4.534, 16.098], [6.046, 7.244, 22.73], [6.262, 3.557, 15.324], [4.295, 3.143, 23.158], [0.798, 9.836, 21.641], [8.553, 6.014, 15.556], [6.485, 4.061, 18.527], [2.548, 3.468, 21.343], [9.548, 8.722, 21.349], [7.797, 9.836, 21.639], [9.546, 11.248, 21.159], [5.844, 8.009, 19.361], [6.046, 8.722, 21.347], [2.547, 11.249, 21.156], [9.547, 7.243, 22.73], [9.546, 2.001, 22.739], [2.547, 7.244, 22.73], [10.124, 0.717, 15.958], [9.467, 6.396, 19.032], [0.797, 3.145, 23.155], [0.305, 3.512, 17.893], [6.047, 1.997, 22.737], [0.65, 3.641, 15.834], [3.618, 3.081, 17.329], [4.138, 7.223, 18.62], [2.202, 4.677, 17.512], [7.207, 4.829, 16.679], [7.53, 7.211, 18.697], [1.778, 2.144, 18.249], [9.546, 3.47, 21.345], [4.301, 11.201, 23.112], [7.823, 10.674, 17.314], [4.298, 5.948, 23.101], [1.107, 7.17, 18.886], [0.638, 4.728, 19.519], [2.544, 5.469, 14.178], [4.011, 8.582, 16.656], [9.548, 5.997, 21.143], [6.045, 3.469, 21.344], [7.796, 4.584, 21.626], [2.548, 8.723, 21.348], [9.874, 5.485, 17.256], [1.288, 5.634, 15.755], [2.547, 1.999, 22.738], [0.865, 10.006, 19.572], [0.797, 8.389, 23.159], [6.678, 8.196, 14.766], [7.355, 6.791, 13.811], [7.405, 1.046, 13.473], [4.179, 10.081, 15.453], [4.06, 1.106, 14.644], [2.823, 6.917, 16.212], [7.915, 8.85, 17.659], [10.316, 6.518, 14.889], [4.122, 5.916, 15.047], [6.979, 9.659, 13.956], [7.834, 7.866, 16.08], [0.778, 8.808, 18.32], [1.694, 5.104, 12.643], [9.562, 1.955, 13.509], [0.941, 1.816, 14.721], [2.794, 1.02, 13.336], [5.707, 2.687, 17.06], [5.106, 7.441, 15.254], [7.02, 2.344, 19.227], [4.434, 4.477, 19.2]]}, "notes_on_the_results": {"known_limit": "Where our DFT code holds a lanthanide's 4f shell in the core, it uses pslibrary's PAW files with an added f projector. That projector was set by agreement with VASP, so a repeat in VASP isn't wholly independent. "}, "run_times": ["melt and quench of 2 cells with the learned potential PET-MAD, 64 runs (164 atoms): 3,241 to 6,886 s each on 4 vCPUs (AMD EPYC, Intel Xeon).", "r²SCAN relaxation in our DFT code, 128 runs (164 atoms): 120 to 968 s each on 16 vCPUs (AMD EPYC, Intel Xeon).", "HSE06 single point in our DFT code, 4 runs (164 atoms): 566 to 756 s each on 16 vCPUs (AMD EPYC, Intel Xeon)."]}